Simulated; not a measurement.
{"formula": "Ba2SrMgO", "space_group": "P4/mmm", "property": "plasma frequency and Fermi velocity", "method": {"name": "r²SCAN+rVV10", "program": "The DFT code and BoltzTraP2 26.3.1", "known_error": "In our tests on 28 metals, its plasma frequencies missed the measured ones by 13% in the median and were mostly too high, most of all in the magnets Fe and FeSn, at 1.7 and 2.6 times the measured."}, "notes": ["BoltzTraP2 interpolated the bands from 405 irreducible k-points. The sums over the Fermi surface are at 300 K, without spin–orbit coupling. The plasma frequency is Drude's, unscreened. All electrons are taken to have one mean free path λ, which isn't calculated. Correlations that make electrons heavier are left out.", "These are the figures of the magnetic order that is given, and can change much with that order."], "caution": "The crystal's structure or ground state is in some doubt; see the notes after the results.", "structure": {"cell": {"a": 5.659, "c": 5.117}, "sites": [["Ba", "2e", 0, 0.5, 0.5], ["Sr", "1a", 0, 0, 0], ["Mg", "1c", 0.5, 0.5, 0], ["O", "1b", 0, 0, 0.5]], "relaxed_in": "r²SCAN+rVV10", "starting_structure": "a calculated one from the Alexandria database"}, "values": {"plasma_frequency_eV": 1.65, "rms_fermi_velocity_1e5_m_per_s": 2.84, "resistivity_times_mean_free_path_1e-16_ohm_m2": 57.4, "lowest_plasma_frequency_eV": 1.57, "highest_plasma_frequency_eV": 1.69, "resistivity_times_mean_free_path_along_best_axis_1e-16_ohm_m2": 54.4, "resistivity_times_mean_free_path_along_worst_axis_1e-16_ohm_m2": 64.8}, "ground_state": {"method": "r²SCAN+rVV10", "program": "dft", "energy_above_hull_meV_per_atom": 86, "magnetic_order": "antiferromagnetic"}, "notes_on_the_results": {"notes": ["The plasma frequency is 1.69 eV in the ab plane and 1.57 along c, with a root mean square of 1.65. On their own k-mesh, these sums have 0.43 states per eV and atom at the Fermi level.", "The resistivity times λ is 54.4 × 10⁻¹⁶ Ω m² in the ab plane and 64.8 along c, with a harmonic mean of 57.4.", "The remaining notes are on the crystal's structure and ground state.", "Only some starts reach its moments, and DFT often gives such a metal moments that the real one lacks, so this one's may not be real."]}, "run_times": {"this_property": ["r²SCAN+rVV10 single point with band energies, 7 runs (10 atoms, 294 k-points, spin-polarised): from 14 s (bands at 32 k-points) to 35 s (bands at 320 k-points) on 16 vCPUs, summing to 2.8 min.", "BoltzTraP2, band interpolation and Boltzmann transport, 4 runs (10 atoms, 14 bands): from 4 s (32 irreducible k-points) to 4 s (405 irreducible k-points) on 4 vCPUs (AMD EPYC), summing to 16 s.", "Together these used 46 vCPU-minutes."]}}